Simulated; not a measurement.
{"fragment": "MoOCl3", "formula": "MoOCl3", "covered_by": "B*, 26 in the cell, or 23.2 a nm²", "face": "Mo(110)", "about": "Part of a network of reactions for the thermal atomic layer deposition of Mo on itself. The slab was cut from the crystal at rev-vdW-DF2's lattice (a = 3.149 Å), and is 6.7 Å thick, with its lowest 50% of atoms held. In rev-vdW-DF2's tests of this slab with Cl, CO and an adatom, a finer k-mesh than the energies' moved an energy of adsorption by up to 0.03 eV (1.5%), a wider cell (where the site was the same) by 0.02 eV (0.8%), and more held layers by 0.02 eV (0.9%), where the percentages are of those energies' mean size. ", "method": "Plane-wave PAW DFT in our DFT code. rev-vdW-DF2 made the structures and vibrations, from starts that learned potentials proposed, and r²SCAN+rVV10, optB88-vdW and RPBE are single points on those structures. optB88-vdW is close kin to rev-vdW-DF2, so their agreement shows little. RPBE has no dispersion, so it binds large fragments too weakly, to the slab and to each other. A star marks what is adsorbed. Energies are electronic, with no zero-point energy unless they say so. PET-MAD ran with D3 dispersion. The slab is Mo64, with its lowest 32 atoms held, in a cell of 1.12 nm² by 25 Å, with a dipole correction. Its k-mesh is 2×2 shifted for structures and 3×3 for energies, which are extrapolated from a Gaussian smearing of 0.2 eV. Each energy had a search for lower electronic states. rev-vdW-DF2's also tested for a magnet, and the other methods have spin only where it found one. In a bond or a structure the slab's atoms are marked (s) and the layer's (l), and z is from the slab's highest atom under the layer alone. Atoms count as bonded within 1.22 times the sum of their covalent radii plus 0.1 Å, and hollows of different stacking aren't told apart. Wavenumbers are with the slab held still, so by the reduced mass the stretch of a bond to one of its atoms is too low, by up to about half where that atom is much the lighter. The layer is held still too, so the stretch of a heavy atom's bond to one of its light atoms can be several times too low. The layer serves as the surface. Its atoms stay near their places in the lowest arrangement found in which all touch the slab, and none of the slab's moves by over about 1.8 Å. Each energy is taken against that layer alone. Whatever the equation names is added to the whole layer. Whether such a layer would form, or last at a process's temperature, isn't tested here.", "the_layer_alone_in_rev-vdW-DF2": {"copies_by_their_bonds": {"B to 3 Mo": 22, "B to 4 Mo": 4}, "contacts_of_bonding_length_between_copies": {"B–B": 40}}, "known_errors": ["Against 9 binding energies of H, O and small molecules on Ru, Rh and Ir, derived from measurements, the mean absolute error was 0.33 eV (29% of the mean size) in rev-vdW-DF2, 0.49 (43%) in r²SCAN+rVV10, 0.33 (29%) in optB88-vdW and 0.29 (25%) in RPBE. In rev-vdW-DF2, all of them were too strong. RPBE's error is mostly that of NH₃ and two alkanes, which it binds too weakly or not at all. In rev-vdW-DF2, 7 differences between them of over 0.2 eV (0.61 on average) were 25% off, and 100% had the right sign. So rev-vdW-DF2 missed our pass mark (0.2 eV and 25%, with differences under 50% off and 85% right in sign). Trends between faces are barely tested. No measured case had a halogen, a precursor or a large ligand, or was on Mo or a compound.", "In all 26 whole reactions that were checked against tabulated enthalpies (of metal halides, carbonyls and RuO₄), all four methods put the way from the gaseous precursor to the film too far uphill, by a mean 1.6 to 1.9 eV a molecule (47% to 57% of the mean size). Their spread doesn't show this error, and how it's shared among the steps is unknown.", "That check is of clean faces. Among spectators only two values were checked, water's binding among O on Ru and CO's barrier to burning among O on Rh (with 0.44 of a layer, against the measured 0.5), and the mean absolute error was 0.18 eV (20% of the mean size) in rev-vdW-DF2, 0.33 (37%) in r²SCAN+rVV10, 0.18 (21%) in optB88-vdW and 0.27 (30%) in RPBE. These are too few for a pass.", "A lower arrangement may exist. A fragment that is no step's reactant has seldom had such a start.", "Of 161 random states and tops on covered faces, a search twice as long from another seed found one lower by over 0.1 eV for 29 (18%), by 1.12 eV at most, and only a higher one for 25. It found one for 1 of the 2 that had none.", "In 14 random cases with no spin in the narrower cells, VASP's r²SCAN+rVV10 gave the saddles' heights over their two ends within 0.008 eV of this program's on average (1.0% of their mean size), and 0.04 eV at worst."], "search": "The learned potential PET-MAD relaxed 112 starts, and then 96 changes to the lowest. The starts brought the free molecule down onto the layer, and as that could bond its centre to the surface, 72 more were docked. Another learned potential relaxed the lowest again, with more starts. DFT relaxed 3 of the proposed structures.", "reaction": "MoOCl3(g) → MoOCl3*", "its_energy_eV": {"covered": {"rev-vdW-DF2": -3.41, "r²SCAN+rVV10": -3.49, "optB88-vdW": -3.18, "RPBE": -1.59, "range": "1.90 eV, 65% of their mean size (0.31 eV without RPBE)", "signs": "agree"}, "clean": {"rev-vdW-DF2": -5.36, "r²SCAN+rVV10": -5.81, "optB88-vdW": -5.28, "RPBE": -3.18}}, "rise_from_the_clean_face_eV": {"rev-vdW-DF2": 1.96, "r²SCAN+rVV10": 2.32, "optB88-vdW": 2.09, "RPBE": 1.59, "range": "0.73 eV, 37% of their mean size (0.36 eV without RPBE)", "signs": "agree"}, "in_rev-vdW-DF2": {"bonded": "Mo to 6 B and 1 Mo; Cl to 1 B (×2); O to 2 B", "bonded_on_the_clean_face": "Mo to 4 Mo; Cl to 3 Mo; Cl to 2 Mo (×2); O to 3 Mo", "bonds_to_the_slab_Å": {"Mo1–B(l)": [2.17, 2.17, 2.39, 2.39, 2.7, 2.7], "Mo1–Mo(s)": [3.17], "Cl2–B(l)": [1.9], "Cl4–B(l)": [1.9], "O5–B(l)": [1.49, 1.49]}, "own_bonds_Å": {"Mo1–Cl2": 2.52, "Mo1–Cl3": 2.27, "Mo1–Cl4": 2.52, "Mo1–O5": 2.09}, "bader_charge_e": -1.59, "bader_charges_e": {"Mo1": 1.41, "Cl2": -0.54, "Cl3": -0.45, "Cl4": -0.54, "O5": -1.47}, "work_function_eV": {"the_layer_alone": 5.95, "with_it": 5.57}, "structure_Å": "Mo1 0.00 0.00 3.08; Cl2 -1.85 1.70 3.29; Cl3 -0.65 -0.92 5.05; Cl4 2.22 -1.17 3.29; O5 1.20 1.69 2.83; Mo(s) 0.24 0.34 -0.05; B(l) 1.94 1.20 1.64; B(l) 0.48 2.23 1.64; B(l) -0.02 -1.51 1.53; B(l) -1.42 -0.52 1.53; B(l) 1.68 -0.70 1.53; B(l) -1.22 1.35 1.53"}, "doubts": ["Some of these results are doubtful; see the notes after them."], "notes_on_the_results": {"doubts": ["In rev-vdW-DF2 1 of 5 starts of MoOCl3* on the clean face didn't stay as they were. The lowest of those became MoOCl2* + Cl*, 0.23 eV below the given state, which may be short-lived.", "On PET-MAD 60 of 64 starts of MoOCl3* on the clean face broke up, so it may split as it lands. Its state is only the lowest that stayed whole."]}, "run_times": ["a search for a fragment's layers with the learned potential PET-MAD (90 atoms): 1,291 s on 16 vCPUs (AMD EPYC).", "anneals by molecular dynamics, and relaxations with a learned potential, and not DFT (90 atoms): 108 s on one shared H100.", "relaxations with a learned potential, and not DFT, 2 runs (90 to 95 atoms): 1 to 23 s each on one shared H100.", "rev-vdW-DF2 relaxation of a slab in our DFT code, 8 runs (90 to 95 atoms): 45 to 719 s each on 16 vCPUs (AMD EPYC, Intel Xeon).", "rev-vdW-DF2 single point on a slab in our DFT code, with a search for lower electronic states, 5 runs (90 to 95 atoms): 34 to 449 s each on 16 vCPUs (AMD EPYC, Intel Xeon).", "a search for a fragment's poses with the learned potential PET-MAD (95 atoms): 1,388 s on 16 vCPUs (Intel Xeon).", "r²SCAN+rVV10 single point on a slab in our DFT code, with a search for lower electronic states, 2 runs (90 to 95 atoms): 174 to 268 s each on 16 vCPUs (AMD EPYC, Intel Xeon).", "optB88-vdW single point on a slab in our DFT code, with a search for lower electronic states, 2 runs (90 to 95 atoms): 60 to 79 s each on 16 vCPUs (AMD EPYC, Intel Xeon).", "RPBE single point on a slab in our DFT code, with a search for lower electronic states, 2 runs (90 to 95 atoms): 64 to 146 s each on 16 vCPUs (Intel Xeon).", "rev-vdW-DF2 force constants of an adsorbate by finite differences in our DFT code (95 atoms): 1,914 s on 16 vCPUs (Intel Xeon)."]}